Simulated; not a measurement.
{"formula": "Cs2KSb2Cl9", "space_group": "P-3m1", "property": "effective masses", "method": {"name": "r²SCAN+rVV10 without spin–orbit coupling or phonons, as the bare bands' conductivity masses, averaged over each edge's carriers at 300 K", "program": "The DFT code and BoltzTraP2 26.3.1", "known_error": "In our tests against HSE06 with spin–orbit coupling, r²SCAN's mean masses were 8% off for the electrons of 12 semiconductors and 13% off for the holes of nine, which were mostly too light."}, "notes": ["A carrier's mass is the harmonic mean over directions.", "The distance to the next band is the least at one k-point, among the states within 0.1 eV of the edge.", "Spin–orbit coupling on its heavy atoms can change the masses markedly.", "Coordinates of k are in the reciprocal axes of the conventional cell.", "The remaining notes are on the crystal's structure and ground state.", "The gap of a halide in r²SCAN+rVV10 is typically 25 to 35% too narrow, by our tests.", "With spin–orbit coupling a gap in r²SCAN+rVV10 is usually too narrow, so it needn't be nearer the real one than the gap without."], "structure": {"cell": {"a": 7.417, "c": 9.251}, "sites": [["Cs", "2d", "1/3", "2/3", 0.3332], ["K", "1a", 0, 0, 0], ["Sb", "2d", "1/3", "2/3", 0.8097], ["Cl", "3e", 0.5, 0, 0], ["Cl", "6i", 0.1685, 0.8315, 0.6637]], "relaxed_in": "r²SCAN+rVV10", "starting_structure": "a calculated one, made by putting other elements into a structure from the Materials Project or the Crystallography Open Database and relaxing it with the learned potential PET-OMat"}, "values": {"electron_mass_mₑ": 0.77, "electron_masses_by_direction_mₑ": {"in the ab plane": 0.86, "along c": 0.64}, "electron_density_of_states_mass_mₑ": 2.4, "effective_density_of_conduction_states_at_300_K_per_cm3": 9.4e+19, "conduction_bottom_at": "near k = (0, 0.17, 0.42)", "distance_to_the_next_conduction_band_eV": 0.0, "hole_mass_mₑ": 1.0, "hole_masses_by_direction_mₑ": {"in the ab plane": 1.8, "along c": 0.54}, "hole_density_of_states_mass_mₑ": 1.4, "effective_density_of_valence_states_at_300_K_per_cm3": 3.9e+19, "valence_top_at": "Γ", "distance_to_the_next_valence_band_eV": 1.9}, "ground_state": {"method": "r²SCAN+rVV10", "program": "dft", "energy_above_hull_meV_per_atom": 22, "magnetic_order": "none"}, "run_times": {"this_property": ["r²SCAN+rVV10 single point with band energies, 6 runs (14 atoms, 18 k-points): from 6 s (bands at 69 k-points) to 21 s (bands at 320 k-points) on 16 vCPUs, summing to 93 s.", "r²SCAN+rVV10 single point with band energies (14 atoms, 18 k-points, bands at 1 k-point): 9 s on 4 vCPUs (Intel Xeon).", "BoltzTraP2, band interpolation and Boltzmann transport (14 atoms, 4 bands, 446 irreducible k-points): 9 s on 4 vCPUs (AMD EPYC).", "Together these used 26 vCPU-minutes."]}}